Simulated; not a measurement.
{"formula": "GaSe", "space_group": "P6_3/mmc", "property": "Seebeck coefficient against doping and temperature", "of": {"carriers": "holes"}, "method": {"name": "Boltzmann equation at a constant relaxation time, on r²SCAN's bands with spin–orbit coupling and without rVV10", "program": "The DFT code and BoltzTraP2 26.3.1", "known_error": "In our only tests with gaps over 1 eV in r²SCAN, on three oxides and TiCoSb, whose gaps reach 2.2 eV, it fell short of all 14 measured coefficients, typically by a third. Our checks add no k-points between the lines that a note describes, so a value can occasionally be off by several times what they show, above all where many bands cross near an edge, as in a supercell."}, "notes": ["Each mass is that of one parabolic band with as many holes and the same conductivity or Seebeck coefficient.", "The values without an axis are for grains of all orientations side by side.", "While one sign of carrier conducts, the coefficient depends on how the relaxation time changes with energy, and not on its length. The second set of values has scattering in proportion to the density of states, which in doped crystals missed measurements by more, nearly always falling short, and sometimes had the wrong sign.", "The highest power factor is sought among the dopings of 10¹⁷ to 10²¹ per cm³ that give the coefficient the carriers' own sign, and leave the Fermi level within 0.5 eV of the gap.", "Doping only moves the Fermi level in the static crystal's bands, which is crude at 10²¹ per cm³. Phonon drag and polarons are left out, and whether the crystal can be so doped or so heated isn't calculated.", "The remaining notes are on the crystal's structure and ground state.", "The gap in r²SCAN+rVV10 is typically 20 to 30% too narrow, by our tests."], "values": {"net_doping_per_cm3": [1e+18, 1e+19, 1e+20, 1e+21], "seebeck_coefficient_microvolt_per_K": {"300 K": [434, 241, 86, 28], "600 K": [526, 330, 150, 43], "900 K": [581, 384, 196, 59]}, "seebeck_coefficient_with_scattering_by_density_of_states_microvolt_per_K": {"300 K": [385, 194, 52, null], "600 K": [474, 279, 106, 20], "900 K": [528, 331, 147, 26]}, "seebeck_coefficient_by_axis_microvolt_per_K": {"a": {"300 K": [448, 256, 100, 27], "600 K": [549, 353, 172, 54], "900 K": [608, 412, 223, 79]}, "c": {"300 K": [432, 238, 82, 28], "600 K": [521, 324, 144, null], "900 K": [573, 376, 187, null]}}, "conductivity_over_relaxation_time_1e18_per_ohm_m_s": {"300 K": [0.075, 0.73, 6.3, 45], "600 K": [0.066, 0.65, 6.0, 44], "900 K": [0.06, 0.59, 5.6, 42]}, "conductivity_over_relaxation_time_by_axis_1e18_per_ohm_m_s": {"a": {"300 K": [0.019, 0.19, 1.9, 22], "600 K": [0.019, 0.19, 2.0, 21], "900 K": [0.02, 0.2, 2.0, 21]}, "c": {"300 K": [0.19, 1.8, 15, 91], "600 K": [0.16, 1.6, 14, 88], "900 K": [0.14, 1.4, 13, 84]}}, "undoped_seebeck_coefficient_microvolt_per_K": {"900 K": -129}, "undoped_seebeck_coefficient_with_scattering_by_density_of_states_microvolt_per_K": {"900 K": 309}, "undoped_seebeck_coefficient_by_axis_microvolt_per_K": {"a": {"900 K": -670}, "c": {"900 K": 412}}, "undoped_conductivity_over_relaxation_time_1e18_per_ohm_m_s": {"900 K": 0.001}, "undoped_conductivity_over_relaxation_time_by_axis_1e18_per_ohm_m_s": {"a": {"900 K": 0.00077}, "c": {"900 K": 0.0015}}, "undoped_carriers_of_each_sign_per_cm3": {"900 K": 8000000000000000.0}, "fermi_level_below_the_valence_band_top_eV": {"300 K": [-0.07, 0.0, 0.11, 0.46], "600 K": [-0.19, -0.07, 0.09, 0.45], "900 K": [-0.34, -0.16, 0.05, 0.44]}, "conductivity_mass_in_electron_masses": {"300 K": [0.38, 0.38, 0.44, 0.63], "600 K": [0.43, 0.43, 0.47, 0.65], "900 K": [0.47, 0.48, 0.5, 0.67]}, "seebeck_mass_in_electron_masses": {"300 K": [0.63, 0.63, 0.65, null], "600 K": [0.65, 0.65, 0.66, 0.72], "900 K": [0.66, 0.66, 0.66, 0.67]}, "highest_power_factor_over_relaxation_time_1e10_W_per_m_K2_s": {"300 K": 5.3, "600 K": 14, "900 K": 23}, "doping_at_that_power_factor_per_cm3": {"300 K": 4e+19, "600 K": 1e+20, "900 K": 2e+20}, "seebeck_coefficient_at_that_power_factor_microvolt_per_K": {"300 K": 146, "600 K": 143, "900 K": 149}, "gap_of_these_bands_eV": 1.47}, "structure": {"cell": {"a": 3.754, "c": 16.115}, "sites": [["Ga", "4f", "1/3", "2/3", 0.1745], ["Se", "4f", "1/3", "2/3", 0.6027]], "relaxed_in": "r²SCAN+rVV10", "starting_structure": "a measured one from the Crystallography Open Database"}, "ground_state": {"method": "r²SCAN+rVV10", "program": "dft", "energy_above_hull_meV_per_atom": 0, "magnetic_order": "none"}, "notes_on_the_results": {"notes": ["The bands have a gap of 1.47 eV, against a gap of 1.50 eV without spin–orbit coupling.", "The sums count the calculated bands' states within 1.2 eV of the band edges, with BoltzTraP2's limit on the Fermi function's argument (fd._FD_XMAX) set to 60. For the second set, our script finds the mean squared velocity at each energy in bins of 0.005 meV, on up to eight randomly shifted k-meshes.", "BoltzTraP2 interpolated the bands from 237 k-points that symmetry leaves distinct, and misses further points near the edges by about 1 meV. The crystal's lattice planes lie up to 16.1 Å apart, so each k-point near a band edge was put on a line of 12 across the zone, at right angles to those planes. As a check, the sums were repeated with lines of half as many, and with a Fourier series that is smoother from one line to the next, each time with other random shifts. That changes the given tables of Seebeck coefficients and conductivities by 5% or less, with a coefficient's size taken as at least 86 μV/K and at most 500. Any that it changes by over 5%, or doesn't give, is null, as is an axis's coefficient wherever its conductivity is. So is any mass or power factor that rests on one, or itself changes by over 10%, or whose best doping isn't settled.", "The undoped values hang on the gap, and the coefficient above all on the assumption that electrons and holes have the same relaxation time. At 900 K the two sets disagree even in its sign, so the bands alone don't settle it. At 900 K they hold only for a perfect crystal, since a real one's defects can outnumber so few carriers. At 300 and 600 K so few carriers cross the gap that they aren't given."]}, "run_times": {"this_property": ["r²SCAN single point, 2 runs (8 atoms): 7 s (72 k-points) and 7 s (300 k-points) on 4 vCPUs (AMD EPYC).", "r²SCAN single point with band energies, 2 runs (8 atoms, 72 k-points): 6 s (bands at 8 k-points) and 11 s (bands at 56 k-points) on 4 vCPUs (AMD EPYC).", "r²SCAN+SOC single point with band energies, 3 runs (8 atoms, 72 k-points): from 11 s (bands at 28 k-points) to 15 s (bands at 80 k-points) on 16 vCPUs (AMD EPYC), summing to 37 s.", "r²SCAN+SOC single point with band energies (8 atoms, 72 k-points, bands at 138 k-points): 2.8 min on 4 vCPUs (Intel Xeon).", "BoltzTraP2, band interpolation and Boltzmann transport, 3 runs (8 atoms, 8 bands): from 16 s to 18 s (both of those: 237 irreducible k-points) on 4 vCPUs (Intel Xeon), summing to 51 s.", "Together these used 27 vCPU-minutes."]}}